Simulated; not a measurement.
{"formula": "K2BaUTe4", "space_group": "P2/m", "property": "relaxed structure and formation energy", "method": {"name": "r²SCAN+rVV10", "program": "dft", "known_error": "On compounds of Pa to Cm in our tests, with or without rVV10, it missed over 50 measured formation enthalpies by 0.07 to 0.08 eV per atom and 147 volumes by 2.2% on average. Its competing phases and elements may have used any of our builds. Put on one zero, their energies agreed within 0.13 meV per atom in nine of ten, but about one magnetic run in fifty ended in another state."}, "notes": ["A learned potential took the relaxation's first steps, and DFT finished it. No distortion of lower symmetry was looked for, except any that an order of spins or orbitals brings, so the crystal may be unstable against one.", "The hull is built from a list of measured and predicted phases of these elements, in the same method. Most of those were relaxed by a learned potential and then loosely by DFT, which in a few left the potential's cell as it was.", "In our tests the cohesive energies of Th to Cm missed by up to 1 eV per atom.", "A label such as K1 counts that element's sites, in the structure's order.", "The formation energy is relative to bcc K, bcc Ba, α-U and trigonal Te.", "Our list of phases has no other structure of this formula, so none was compared.", "A partly filled 5f shell has several states in r²SCAN, and a calculation can end in one that is up to 0.1 eV per atom above the lowest, with another gap and another ranking of the magnetic orders.", "The moments on uranium are the spins alone, without the orbital moment, which opposes the spin and is usually as large or larger. The real moments on uranium, and their order, may be quite different, or they may vanish.", "Uranium has no stable isotope, so this crystal is radioactive.", "r²SCAN+rVV10 can choose the wrong magnetic order, or give one to a crystal that really has none."], "caution": "Some of these results are doubtful; see the notes after them.", "structure": {"cell": {"a": 8.327, "b": 4.717, "c": 8.46, "beta": 108.46}, "sites": [["K", "1a", 0, 0, 0], ["K", "1e", 0.5, 0.5, 0], ["Ba", "1f", 0, 0.5, 0.5], ["U", "1g", 0.5, 0, 0.5], ["Te", "2m", 0.2766, 0, 0.7225], ["Te", "2n", 0.2857, 0.5, 0.2854]], "relaxed_in": "r²SCAN+rVV10", "before_relaxation": {"source": "a calculated one from the Alexandria database", "space_group": "P2/m", "cell": {"a": 8.409, "b": 4.739, "c": 8.616, "beta": 108.3}, "sites": [["K", "1a", 0, 0, 0], ["K", "1e", 0.5, 0.5, 0], ["Ba", "1f", 0, 0.5, 0.5], ["U", "1g", 0.5, 0, 0.5], ["Te", "2m", 0.2765, 0, 0.7195], ["Te", "2n", 0.2911, 0.5, 0.2921]]}}, "values": {"formation_energy_eV_per_atom": -1.421, "energy_above_hull_meV_per_atom": 29, "cohesive_energy_eV_per_atom": 3.93, "band_gap_eV": 0.46, "gap_is_direct": false, "least_direct_gap_eV": 0.68, "density_g_per_cm3": 5.08, "volume_Å3_per_atom": 39.4, "magnetic_order": "antiferromagnetic", "kind_of_order_is_decided_in_this_method": true, "net_moment_μB_per_formula_unit": 0.0, "dimensions_of_bonding": 3, "is_polar": false, "nearest_neighbours_Å": {"U–Te": 3.04, "Ba–Te": 3.42, "K–Te": 3.43}, "neighbours": {"K1": "6 Te (4 at 3.66 and 2 at 3.77 Å) [KTe₆ octahedron, angles 80 to 100°]", "K2": "6 Te at 3.43 Å [KTe₆ octahedron, angles 79 to 101°]", "Ba": "6 Te at 3.42 Å [BaTe₆ octahedron, angles 80 to 100°]", "U": "6 Te (2 at 3.04 and 4 at 3.16 Å) [UTe₆ octahedron, angles 83 to 97°]", "Te1": "1 U at 3.04 Å, 2 Ba at 3.42 Å and 3 K (2 at 3.43 and 1 at 3.77 Å)", "Te2": "2 U at 3.16 Å, 1 Ba at 3.42 Å and 3 K (1 at 3.43 and 2 at 3.66 Å)"}, "lowest_mixture_of_other_formulas": [{"formula": "K2UTe3", "space_group": "C2/m", "share_of_atoms": 0.75, "formation_energy_eV_per_atom": -1.228, "structure_is_from": "the Materials Project"}, {"formula": "BaTe", "space_group": "Fm-3m", "share_of_atoms": 0.25, "formation_energy_eV_per_atom": -2.114, "structure_is_from": "the Materials Project"}], "energy_above_that_mixture_meV_per_atom": 29}, "notes_on_the_results": {"notes": ["Through its 6 Te, Ba shares edges with 2 Ba and 4 U. Through its 6 Te, U shares edges with 4 Ba and 2 U. That count leaves out K.", "Its gap is called direct or indirect in the zone of the magnetic cell, which is twice as large as the crystal's primitive cell and folds its bands. Spin–orbit coupling, which is left out, splits the 5f bands of uranium, and may change the band gap markedly.", "Its bands and formation energy have no values with spin–orbit coupling, since the further runs for that didn't find the crystal's gap again, even without the coupling. Those runs have no gap, with the coupling or without it.", "In r²SCAN+rVV10, a gap as narrow as this crystal's is often half the real one, or less."]}, "run_times": {"relaxation_and_ground_state": ["The learned potential PET-OMat, first guess at the structure, which DFT may not use (8 atoms): 7 s on 4 vCPUs (Intel Xeon).", "r²SCAN+rVV10 single point, 2 runs (8 atoms): 27 s (144 k-points, light settings) and 56 s (32 k-points, spin-polarised) on 4 vCPUs (Intel Xeon).", "r²SCAN+rVV10 single point, 12 runs (spin-polarised): from 16 s (16 atoms, 72 k-points, light settings) to 61 s (16 atoms, 84 k-points, light settings) on 16 vCPUs, summing to 6.5 min.", "r²SCAN+rVV10 relaxation, 2 runs (8 atoms, spin-polarised): 5.3 min (288 k-points, 2 steps) and 5.8 min (120 k-points, 8 steps) on 16 vCPUs (Intel Xeon).", "r²SCAN+rVV10 relaxation, 2 runs (spin-polarised, 2 steps): 5.3 min (8 atoms, 294 k-points) and 14 min (16 atoms, 144 k-points) on 32 vCPUs (Intel Xeon).", "r²SCAN+rVV10 relaxation, with its SCF unconverged, 2 runs (spin-polarised): 6.1 min (8 atoms, 294 k-points) and 8.7 min (16 atoms, 144 k-points) on 16 vCPUs (Intel Xeon).", "r²SCAN+rVV10 single point with band energies, 4 runs (16 atoms, spin-polarised): from 30 s (24 k-points, bands at 11 k-points) to 2.2 min (144 k-points, bands at 81 k-points) on 16 vCPUs (Intel Xeon), summing to 5.6 min.", "r²SCAN+rVV10+SOC single point with band energies (16 atoms, 24 k-points, bands at 11 k-points): 1.8 min on 16 vCPUs (Intel Xeon).", "Together these used 21 vCPU-hours."]}}